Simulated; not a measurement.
{"formula": "TlAsClF3", "space_group": "P-1", "property": "spin–orbit splittings at the band edges", "method": {"name": "r²SCAN with spin–orbit coupling", "program": "dft", "known_error": "In our tests on 11 semiconductors with no atom heavier than tellurium, r²SCAN's split-off energies were typically 5% under the measured ones (in Carrier and Wei, arXiv:cond-mat/0403409), while its gaps are usually too narrow, and its spin splittings have had only one test against measurement (Sakano et al., arXiv:1205.3005)."}, "notes": ["The bands, and so the gap, were made self-consistent with spin–orbit coupling, with no atom moved.", "The crystal has an inversion, which with time reversal keeps every level twofold, so no band's spins are split.", "Coordinates of k are in the reciprocal axes of the conventional cell.", "The remaining notes are on the crystal's structure and ground state.", "Without spin–orbit coupling, the gap in r²SCAN of a halide of Tl or Pb is typically about 10% too narrow.", "With spin–orbit coupling a gap in r²SCAN is usually too narrow, so it needn't be nearer the real one than the gap without."], "structure": {"cell": {"a": 4.559, "b": 7.63, "c": 8.404, "alpha": 112.19, "beta": 100.62, "gamma": 102.23}, "sites": [["Tl", "2i", 0.0497, 0.3417, 0.2162], ["As", "2i", 0.3489, 0.1565, 0.7125], ["Cl", "2i", 0.4112, 0.7477, 0.5696], ["F", "2i", 0.2439, 0.7816, 0.2058], ["F", "2i", 0.3022, 0.1247, 0.9047], ["F", "2i", 0.3714, 0.4105, 0.8098]], "relaxed_in": "r²SCAN", "starting_structure": "a guess, made by putting other elements into another crystal's structure, and relaxing or resizing it with learned potentials"}, "values": {"r²SCAN_gap_without_the_coupling_eV": 4.21, "r²SCAN_gap_with_the_coupling_eV": 4.09, "valence_top_at": "near k = (0.21, 0.29, 0.17)", "conduction_bottom_at": "zone-boundary point k = (−0.5, 0.5, 0.5)", "valence_spin_splitting_meV": 0, "valence_spin_splitting_coefficient_α_eV_Å": 0, "conduction_spin_splitting_meV": 0, "conduction_spin_splitting_coefficient_α_eV_Å": 0}, "ground_state": {"method": "r²SCAN", "program": "dft", "energy_above_hull_meV_per_atom": 0, "magnetic_order": "none"}, "notes_on_the_results": {"notes": ["Without the coupling, neither edge is a threefold level that lies clear of the other bands, so no split-off energy is given."]}, "run_times": {"this_property": ["r²SCAN+SOC single point with band energies (12 atoms, 45 k-points, with a search for the band edges over many further k-points): 24 s on 16 vCPUs (Intel Xeon)."]}}